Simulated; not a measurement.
{"reaction": "Hf(iBu)(OMe)3 → Hf(OMe)3 + iBu", "what": "Loss of iBu from isobutyltrimethoxohafnium as a radical, in the gas", "ligands": {"iBu": "isobutyl", "OMe": "methoxo"}, "about": "Each species is calculated as one uncharged molecule in vacuum, in its lowest form found, whatever its form in a real solid, liquid or vapour. Molecules are chosen to fill series, and some have never been made.", "series": ["Loss of iBu from M(iBu)(OMe)3 as a radical, in the gas", "Loss of X from Hf(OMe)3X as a radical, in the gas", "Loss of iBu from Hf(iBu)Z3 as a radical, in the gas"], "method": {"program": "The DFT code, in Gaussian basis sets, with all electrons and scalar relativity (X2C).", "structures": "Shapes, conformers and spins were searched with the learned potential OrbMol-v2. The lowest few of each spin were then relaxed in PBE0-D3(BJ), which also gave the harmonic vibrations. That used x2c-TZVPPall on C and H, and the energies' basis on other atoms.", "energies": "Single points on those structures, each with a search for lower electronic states, in x2c-TZVPPall (quadruple zeta from K on) with added diffuse functions, and with no counterpoise correction. Open shells are unrestricted, and so is a singlet where that lowers it. Each species has the spin that is lowest in ωB97M-V, which is the main method. ωB97M(2) is a double hybrid. Its second-order term can fail badly for a partly filled d shell, above all in the first row.", "CCSD(T)": "On restricted Hartree–Fock orbitals, in x2c-TZVPPall, plus MP2's change on going to x2c-QZVPPall with added diffuse functions. Hf to Hg instead have cc-pwCVTZ-PP and cc-pwCVQZ-PP, with core potentials. The valence is correlated, with any shells just under it, and the rest is frozen. It isn't extrapolated to a complete basis.", "thermal_terms": "An ideal gas at 1 bar, of rigid rotors with PBE0-D3(BJ)'s unscaled harmonic vibrations. The entropy of modes under about 100 cm⁻¹ is damped by Grimme's formula. Only one conformer counts, so entropies and free energies of floppy molecules are rough. All the methods share these terms, and the spin–orbit shift.", "charges_and_bond_orders": "Intrinsic charges and spin populations come from the DFT code's own form of intrinsic atomic orbitals, and bond orders are Wiberg–Mayer indices in similar orbitals.", "spin_orbit_coupling": "Its shift is that of self-consistent two-component PBE0, in a triple-zeta basis with spin–orbit core potentials on heavy atoms. A light degenerate radical has its first-order lowering instead, and a free F, Cl or Br atom has its hydride's shift plus that lowering (an atom's from the DFT code's built-in PBE atom)."}, "check_against_measurements": "This reaction counts as unchecked, as the check had too few cases like it. On 30 measured transition metals' bond enthalpies (nearly all to F, Cl or methyl, and none of them to Zr or Hf), ωB97M-V is off by a mean of 18 kJ/mol (4.8%), and passes the marks that were set beforehand.", "check_of_the_search": "Of 139 random reactions that were searched again, with 2.5 times the effort and other random starts, 0 of 263 species and 2 of 32 saddles came out over 4 kJ/mol lower. The largest fall in a barrier was 41 kJ/mol (13%). The reaction enthalpies moved by a mean of 0.1 kJ/mol (0.04%). That leaves out 1 whose repeat hadn't ended.", "products_less_reactants": {"enthalpy_at_298_K_kJ_per_mol": {"ωB97M-V": 310.3, "PBE0-D3(BJ)": 292.8, "r²SCAN-D4": 279.4, "ωB97M(2)": 309.0, "CCSD(T)": 305.7}, "agreement": "The 5 values agree on its sign. They span 31 kJ/mol, or 10% of ωB97M-V's.", "its_parts_kJ_per_mol": {"ωB97M-V electronic energy": 318.7, "spin–orbit shift": 0.3, "PBE0-D3(BJ) zero-point energy": -10.5, "heating to 298 K": 1.7}, "PBE0-D3(BJ)_entropy_at_298_K_J_per_mol_K": 205, "ωB97M-V_Gibbs_energy_at_1_bar_kJ_per_mol": {"298 K": 249, "500 K": 205, "700 K": 160}, "D3(BJ)_dispersion's_part_of_PBE0's_value_kJ_per_mol": 18.2}, "the_broken_bond_in_PBE0-D3(BJ)": {"ligand": "iBu", "distances_Å": {"Hf–C": 2.235}, "bond_order": 0.81, "relaxed_force_constant_N_per_m": 177, "ligand's_intrinsic_charge_e": -0.41, "ligand's_Bader_charge_e": -0.56, "electronic_energy_to_part_the_unrelaxed_fragments_kJ_per_mol": 354, "their_relaxation_afterwards_kJ_per_mol": {"the rest": -12, "the ligand": -41}}, "ceilings_on_the_rate": {"method": "A rough ceiling, as no path was searched: the equilibrium constant, times the rate at which the two products would rejoin if every collision of hard spheres 5 Å across did so, and at most kT/h. A barrier to rejoining, a change of spin or the need to line up makes the real rate lower, perhaps by powers of ten. It's the forward rate alone, in the high-pressure limit, so a small molecule at a reactor's pressure can be far slower, and a surface far faster. The rates aren't checked against measurements, and an error of 10 kJ/mol changes one 8-fold at 300 °C. The methods share their entropies, whose error can be tenfold too, and isn't in the spread.", "200 °C": {"log10_of_the_rate_per_s": {"ωB97M-V": -13.5, "PBE0-D3(BJ)": -11.6, "r²SCAN-D4": -10.1, "ωB97M(2)": -13.4, "CCSD(T)": -13.0}, "spread_across_methods_in_powers_of_ten": 3.4, "in_ωB97M-V": {"set_by": "the products' parting", "ΔH_kJ_per_mol": 309, "log10_of_the_prefactor_of_exp(−ΔH/RT)_per_s": 20.6}}, "300 °C": {"log10_of_the_rate_per_s": {"ωB97M-V": -7.5, "PBE0-D3(BJ)": -5.9, "r²SCAN-D4": -4.6, "ωB97M(2)": -7.3, "CCSD(T)": -7.1}, "spread_across_methods_in_powers_of_ten": 2.8, "in_ωB97M-V": {"set_by": "the products' parting", "ΔH_kJ_per_mol": 308, "log10_of_the_prefactor_of_exp(−ΔH/RT)_per_s": 20.6}}, "400 °C": {"log10_of_the_rate_per_s": {"ωB97M-V": -3.2, "PBE0-D3(BJ)": -1.9, "r²SCAN-D4": -0.8, "ωB97M(2)": -3.1, "CCSD(T)": -2.9}, "spread_across_methods_in_powers_of_ten": 2.4, "in_ωB97M-V": {"set_by": "the products' parting", "ΔH_kJ_per_mol": 307, "log10_of_the_prefactor_of_exp(−ΔH/RT)_per_s": 20.6}}}, "species": [{"species": "Hf(iBu)(OMe)3", "name": "isobutyltrimethoxohafnium", "formula": "C7H18HfO3", "spin": "singlet", "starts_relaxed": {"by the learned potential": 40, "by DFT, until clearly higher": 3}, "in_PBE0-D3(BJ)": {"bonds_to_the_centre": [{"ligand": "iBu", "count": 1, "distances_Å": {"Hf–C": 2.235}, "bond_order": 0.81, "relaxed_force_constant_N_per_m": 177, "ligand's_intrinsic_charge_e": -0.41}, {"ligand": "OMe", "count": 3, "distances_Å": {"Hf–O": 1.909}, "bond_order": 1.0, "relaxed_force_constant_N_per_m": 411, "ligand's_intrinsic_charge_e": -0.37}], "angles_degrees": {"C–Hf–O": [103, 106, 107], "O–Hf–O": [113]}, "centre's_charge_e": {"intrinsic": 1.51, "Bader": 2.56}, "dipole_moment_D": 1.66, "highest_filled_level_eV": -6.62, "orbital_gap_eV": 6.31, "zero_point_energy_kJ_per_mol": 641.3, "entropy_at_298_K_J_per_mol_K": 591, "strongest_harmonic_infrared_bands_[cm⁻¹,km/mol]": [[1224, 1290], [1268, 162], [3007, 356], [3074, 213], [3108, 124]], "atoms_Å": "Hf 0.000 0.000 0.000; C -0.456 -3.534 0.770; C 0.670 -3.221 -0.206; C 0.186 -3.365 -1.643; C 1.271 -1.837 0.049; H -1.303 -2.857 0.621; H -0.822 -4.556 0.639; H -0.126 -3.422 1.805; H 1.451 -3.979 -0.052; H -0.624 -2.661 -1.851; H 0.991 -3.160 -2.353; H -0.186 -4.374 -1.837; H 1.738 -1.822 1.046; H 2.098 -1.661 -0.655; C -2.146 -0.282 2.483; O -1.213 -0.164 1.465; H -3.119 0.107 2.168; H -1.826 0.274 3.371; H -2.273 -1.332 2.765; C -1.551 0.110 -2.903; O -0.877 0.022 -1.696; H -1.158 0.931 -3.513; H -1.440 -0.819 -3.471; H -2.620 0.284 -2.742; C 2.057 2.543 0.367; O 1.269 1.413 0.216; H 3.112 2.264 0.453; H 1.951 3.211 -0.494; H 1.777 3.099 1.267"}}, {"species": "Hf(OMe)3", "name": "trimethoxohafnium", "formula": "C3H9HfO3", "spin": "doublet", "⟨S²⟩_in_ωB97M-V": 0.751, "starts_relaxed": {"by the learned potential": 32, "by DFT, until clearly higher": 1}, "in_PBE0-D3(BJ)": {"bonds_to_the_centre": [{"ligand": "OMe", "count": 3, "distances_Å": {"Hf–O": 1.909}, "bond_order": 1.01, "relaxed_force_constant_N_per_m": 411, "ligand's_intrinsic_charge_e": -0.38}], "angles_degrees": {"O–Hf–O": [120]}, "centre's_charge_e": {"intrinsic": 1.15, "Bader": 2.07}, "centre's_intrinsic_spin_population": 1.04, "dipole_moment_D": 0.01, "highest_filled_level_eV": -4.47, "orbital_gap_eV": 3.16, "zero_point_energy_kJ_per_mol": 324.6, "entropy_at_298_K_J_per_mol_K": 483, "strongest_harmonic_infrared_bands_[cm⁻¹,km/mol]": [[174, 31], [493, 152], [1222, 1393], [3010, 346], [3079, 203]], "atoms_Å": "Hf 0.000 0.000 0.000; C -3.050 -1.047 0.682; O -1.767 -0.606 0.394; H -3.733 -0.807 -0.138; H -3.430 -0.573 1.593; H -3.061 -2.131 0.830; C 1.439 -0.848 -2.841; O 0.834 -0.495 -1.644; H 0.697 -1.205 -3.563; H 2.171 -1.646 -2.682; H 1.959 0.009 -3.280; C 1.607 1.897 2.164; O 0.934 1.097 1.252; H 0.916 2.586 2.661; H 2.382 2.488 1.666; H 2.087 1.282 2.932"}}, {"species": "iBu", "name": "isobutyl radical", "formula": "C4H9", "smiles": "[CH2]C(C)C", "spin": "doublet", "⟨S²⟩_in_ωB97M-V": 0.753}], "run_times": ["search over shapes, conformers and spins, with the learned potential OrbMol-v2, 3 runs (13 to 29 atoms): 25 to 265 s each on 4 vCPUs (AMD EPYC).", "PBE0-D3(BJ) relaxations and vibrations, in the DFT code (29 atoms): 946 s on 16 vCPUs (AMD EPYC).", "single points in four functionals, with PBE0's charges and bond orders, in the DFT code (29 atoms): 137 s on 16 vCPUs (AMD EPYC).", "PBE0-D3(BJ) relaxations and vibrations, in the DFT code (16 atoms): 288 s on 8 vCPUs (AMD EPYC).", "single points in four functionals, with PBE0's charges and bond orders, in the DFT code (16 atoms): 140 s on 8 vCPUs (AMD EPYC).", "PBE0-D3(BJ) relaxations and vibrations, in the DFT code (13 atoms): 43 s on 4 vCPUs (AMD EPYC).", "single points in four functionals, with PBE0's charges and bond orders, in the DFT code (13 atoms): 35 s on 4 vCPUs (AMD EPYC).", "PBE0 single points without and with spin–orbit coupling, in the DFT code, 2 runs (16 to 29 atoms): 44 to 48 s each on 8 vCPUs (AMD EPYC).", "CCSD(T) in a triple-zeta basis, and MP2 in a quadruple-zeta one, in the DFT code (29 atoms): 60 s on one H200.", "CCSD(T) in a triple-zeta basis, and MP2 in a quadruple-zeta one, in the DFT code, in which at least one calculation stopped for want of memory (16 atoms): 110 s on 16 vCPUs (AMD EPYC).", "CCSD(T) in a triple-zeta basis, and MP2 in a quadruple-zeta one, in the DFT code (16 atoms): 1,003 s on 32 vCPUs (AMD EPYC).", "PBE0 single points without and with spin–orbit coupling, in the DFT code (13 atoms): 27 s on 4 vCPUs (AMD EPYC).", "CCSD(T) in a triple-zeta basis, and MP2 in a quadruple-zeta one, in the DFT code (13 atoms): 80 s on 8 vCPUs (AMD EPYC).", "PBE0-D3(BJ) single points of the two unrelaxed fragments, in the DFT code (16 atoms): 21 s on 8 vCPUs (AMD EPYC)."]}